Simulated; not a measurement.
{"formula": "C14H20N2O10", "space_group": "P-1", "property": "band gap", "method": {"name": "HSE06, without phonons or spin–orbit coupling, but for the values that name the coupling", "program": "dft", "known_error": ""}, "notes": ["Coordinates of k are in the reciprocal axes of the conventional cell."], "values": {"band_gap_eV": 3.73, "gap_type": "indirect, but nearly direct", "valence_top_at": "zone-boundary point k = (0.5, 0, 0.5)", "conduction_bottom_at": "Γ", "least_direct_gap_eV": 3.75, "least_direct_gap_at": "zone-boundary point k = (0, 0.5, 0.5)", "band_gap_with_spin_orbit_eV": 3.73}, "structure": {"cell": {"a": 4.985, "b": 8.177, "c": 9.688, "alpha": 78.17, "beta": 88.42, "gamma": 84.03}, "sites": [["C", "2i", 0.0488, 0.3307, 0.498], ["C", "2i", 0.159, 0.613, 0.4199], ["C", "2i", 0.2138, 0.4425, 0.4156], ["C", "2i", 0.244, 0.155, 0.2541], ["C", "2i", 0.4035, 0.6213, 0.1209], ["C", "2i", 0.4696, 0.2132, 0.3284], ["C", "2i", 0.431, 0.4903, 0.7592], ["H", "2i", 0.0787, 0.197, 0.5002], ["H", "2i", 0.0619, 0.9716, 0.228], ["H", "2i", 0.1793, 0.439, 0.12], ["H", "2i", 0.2257, 0.9365, 0.9367], ["H", "2i", 0.2885, 0.1217, 0.8796], ["H", "2i", 0.2817, 0.7051, 0.3609], ["H", "2i", 0.2662, 0.5564, 0.809], ["H", "2i", 0.3399, 0.4088, 0.7012], ["H", "2i", 0.3455, 0.8095, 0.731], ["H", "2i", 0.4973, 0.1348, 0.4343], ["O", "2i", 0.0995, 0.2536, 0.1676], ["O", "2i", 0.182, 0.0343, 0.8619], ["O", "2i", 0.2143, -0.005, 0.2884], ["O", "2i", 0.2037, 0.5588, 0.0718], ["O", "2i", 0.4586, 0.7634, 0.0682], ["N", "2i", 0.4217, 0.3881, 0.3319]], "relaxed_in": "r²SCAN+rVV10", "starting_structure": "a measured one from the Crystallography Open Database"}, "ground_state": {"method": "r²SCAN+rVV10", "program": "dft", "energy_above_hull_meV_per_atom": 168, "band_gap_eV": 2.89, "magnetic_order": "none"}, "notes_on_the_results": {"notes": ["Spin–orbit coupling doesn't change the gap in r²SCAN on this structure, and so is taken not to change HSE06's.", "The remaining notes are on the crystal's structure and ground state.", "Its volume ends 8% smaller than in the measured structure from which it began. The calculation leaves out thermal and zero-point expansion."]}, "run_times": {"this_property": ["HSE06 single point with band energies (46 atoms, 30 k-points, bands at 9 k-points): 31 s on 16 vCPUs (AMD EPYC).", "r²SCAN single point, 2 runs (46 atoms): 8 s (24 k-points) and 12 s (112 k-points) on 16 vCPUs (AMD EPYC).", "r²SCAN single point with band energies, 3 runs (46 atoms, 24 k-points): from 8 s (bands at 30 k-points) to 24 s (bands at 113 k-points) on 16 vCPUs (AMD EPYC), summing to 46 s.", "r²SCAN+SOC single point with band energies (46 atoms, 24 k-points, with a search for the band edges over many further k-points): 31 s on 16 vCPUs (AMD EPYC).", "Together these used 34 vCPU-minutes.", "Of these, the runs added for a study of the band edges with spin–orbit coupling (methods run: r²SCAN, r²SCAN+SOC) used 26 vCPU-minutes.", "A calculation may also rest on runs that weren't added for it."]}}